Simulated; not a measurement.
{"formula": "Ca2NF", "space_group": "R-3m", "property": "elastic stiffness", "method": {"name": "r²SCAN, from the stresses under strains of about 1% with the atoms relaxed, at 0 K", "program": "dft", "known_error": "In our tests of r²SCAN on semiconductors and insulators without moments, the bulk modulus was typically 6% from the measured one (167 crystals), and the shear modulus 4%, mostly too high (57)."}, "notes": ["The constants are the independent ones, in Voigt's notation, with x along a and y in the plane of a and b.", "The first three moduli are a polycrystal's, as Hill's means of Reuss's and Voigt's bounds, and they give the sound speeds and the Debye temperature. The hydrostatic bulk modulus is a single crystal's, in the limit of zero pressure. The minimum conductivity is Cahill's estimate of what vibrations alone would carry in the same solid fully disordered, at high temperature, and isn't the crystal's.", "An elastically stable crystal can still have unstable vibrations.", "The remaining notes are on the crystal's structure and ground state.", "The gap in r²SCAN is typically 20 to 30% too narrow, by our tests."], "structure": {"cell": {"a": 3.519, "c": 17.109}, "sites": [["Ca", "6c", 0, 0, 0.2603], ["N", "3a", 0, 0, 0], ["F", "3b", 0, 0, 0.5]], "relaxed_in": "r²SCAN", "starting_structure": "a calculated one from the Materials Project"}, "values": {"bulk_modulus_GPa": 74.8, "shear_modulus_GPa": 48.5, "young_modulus_GPa": 120, "poisson_ratio": 0.23, "elastically_stable": true, "elastic_constants_GPa": {"C11": 169, "C12": 42.8, "C13": 36.7, "C33": 115, "C44": 38.5, "C14": -8.3}, "density_g_per_cm3": 3.07, "hydrostatic_bulk_modulus_GPa": 73.5, "bulk_modulus_bounds_GPa": [73.5, 76.1], "shear_modulus_bounds_GPa": [46.6, 50.4], "universal_anisotropy_index": 0.45, "bulk_over_shear_modulus": 1.54, "young_moduli_along_x_y_z_GPa": [148, 148, 103], "linear_compressibilities_along_x_y_z_per_TPa": [3.63, 3.63, 6.37], "longitudinal_sound_speed_km_per_s": 6.74, "transverse_sound_speed_km_per_s": 3.97, "mean_sound_speed_km_per_s": 4.4, "debye_temperature_K": 528, "minimum_lattice_thermal_conductivity_W_per_m_K": 1.3}, "ground_state": {"method": "r²SCAN", "program": "dft", "energy_above_hull_meV_per_atom": 0, "magnetic_order": "none"}, "run_times": {"this_property": ["r²SCAN relaxation in a fixed cell for the elastic constants, 5 runs (4 atoms, 256 k-points): from 4 s to 6 s (both of those: 3 steps) on 4 vCPUs, summing to 25 s."]}}